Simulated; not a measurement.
{"formula": "Mg2In5", "space_group": "I4/mmm", "property": "relaxed structure and formation energy", "method": {"name": "r²SCAN", "program": "dft", "known_error": "On alloys and other crystals with few anions or none in our tests, it missed measured formation enthalpies by 0.05 eV per atom and volumes by 1.5% on average. Its competing phases and elements may have used any of our builds. Put on one zero, their energies agreed within 0.13 meV per atom in nine of ten, but about one magnetic run in fifty ended in another state."}, "notes": ["A learned potential took the relaxation's first steps, and DFT finished it. No distortion of lower symmetry was looked for, except any that an order of spins or orbitals brings, so the crystal may be unstable against one.", "The hull is built from a list of measured and predicted phases of these elements, in the same method. Most of those were relaxed by a learned potential and then loosely by DFT, which in a few left the potential's cell as it was.", "A label such as In1 counts that element's sites, in the structure's order.", "The formation energy is relative to hcp Mg and tetragonal In."], "values": {"formation_energy_eV_per_atom": -0.085, "energy_above_hull_meV_per_atom": 11, "cohesive_energy_eV_per_atom": 2.29, "band_gap_eV": 0.0, "states_at_fermi_level_per_eV_per_atom": null, "unenhanced_sommerfeld_coefficient_mJ_per_K2_per_mol_of_atoms": null, "density_g_per_cm3": 5.83, "volume_Å3_per_atom": 25.33, "magnetic_order": "none", "dimensions_of_bonding": 3, "is_polar": false, "nearest_neighbours_Å": {"In–In": 2.9, "Mg–In": 3.12}, "neighbours": {"Mg": "10 In (2 at 3.12, 4 at 3.16 and 4 at 3.27 Å)", "In1": "5 In (4 at 2.95 and 1 at 3.01 Å) and 4 Mg at 3.12 Å", "In2": "4 In (1 at 2.90, 1 at 2.95 and 2 at 2.97 Å) and 4 Mg (2 at 3.16 and 2 at 3.27 Å)"}, "shortest_distances_of_other_pairs_Å": {"Mg–Mg": 3.86}, "lowest_mixture_of_other_formulas": [{"formula": "Mg3In4", "space_group": "Cmmm", "share_of_atoms": 0.667, "formation_energy_eV_per_atom": -0.123, "structure_is_by_analogy": true}, {"formula": "In", "space_group": "Cmce", "share_of_atoms": 0.333, "formation_energy_eV_per_atom": -0.019, "lies_below_the_elements_reference": true, "structure_is_by_analogy": true}], "energy_above_that_mixture_meV_per_atom": 4}, "structure": {"cell": {"a": 9.481, "c": 7.889}, "sites": [["Mg", "8h", 0.2037, 0.2037, 0], ["In", "4e", 0, 0, 0.1906], ["In", "16n", 0, 0.2929, 0.316]], "relaxed_in": "r²SCAN", "before_relaxation": {"source": "a calculated one from the Alexandria database", "space_group": "I4/mmm", "cell": {"a": 9.612, "c": 7.952}, "sites": [["Mg", "8h", 0.2052, 0.2052, 0], ["In", "4e", 0, 0, 0.1907], ["In", "16n", 0, 0.2925, 0.3142]]}}, "notes_on_the_results": {"notes": ["The crystal lies 11 meV per atom above another structure of this formula, one built by analogy with a form of Ti₂In₅, in space group P4/mbm. That structure has a formation energy of −0.096 eV per atom and 24.4 Å³ per atom, and is listed with 14 atoms in its primitive cell. On its own mesh of k-points, that structure's gap is zero in r²SCAN.", "The relaxed crystal is itself among the listed phases, one built by analogy with a form of Mg₂Ga₅.", "No moments survive from a start with parallel spins.", "Its electrons could fill whole bands, but these overlap the next by at least 1.43 eV.", "No value is given for the states at the Fermi level or the Sommerfeld coefficient, since the k-mesh may be too coarse for them."]}, "run_times": {"relaxation_and_ground_state": ["The learned potential PET-MAD, first guess at the structure, which DFT may not use (14 atoms): 12 s on 4 vCPUs (Intel Xeon).", "r²SCAN single point, 4 runs (14 atoms): from 10 s (5×5×5 k-mesh, light settings) to 25 s (256 k-points) on 4 vCPUs (Intel Xeon), summing to 65 s.", "r²SCAN relaxation, 2 runs (14 atoms): 14 s (5×5×5 k-mesh, 5 steps) and 18 s (256 k-points, 3 steps) on 16 vCPUs (Intel Xeon).", "r²SCAN single point with band energies (14 atoms, 5×5×5 k-mesh, bands at 95 k-points): 16 s on 16 vCPUs (Intel Xeon).", "Together these used 18 vCPU-minutes."]}}